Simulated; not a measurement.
{"formula": "Fe2Ni", "space_group": "Cmcm", "property": "magnetic ground state among collinear orders", "method": {"name": "r²SCAN", "program": "dft", "known_error": "On metals of V to Ni other than oxides and halides in our tests, it told rightly whether a magnet has a net moment or is an antiferromagnet in 82 of 96, made strong magnets' net moments 14% too large on average, and gave moments to 13 of 22 that have no magnetic order. Its competing phases and elements may have used one too. Put on one zero, their energies agreed within 0.13 meV per atom in nine of ten, but about one magnetic run in fifty ended in another state."}, "notes": ["The moments are spins alone, and a site's is that within a sphere whose radius is about 0.4 of its atom's shortest bond.", "A label such as Fe1 counts that element's sites, in the structure's order.", "Moments that are too large can reverse the polarisation's sign, as they do in iron.", "r²SCAN puts the magnetic metals Cr, Fe and Co too low in energy beside many of their compounds, so one that has been made can seem unstable, most of all where that element is among its competing phases.", "In our tests r²SCAN made most magnetic metals' net moments too large, a few by over half. A weak moment can be several times too large, and even a large one may not be real."], "caution": "Some of these results are doubtful; see the notes after them.", "values": {"magnetic_order": "ferromagnetic", "kind_of_order_is_decided_in_this_method": true, "net_moment_μB_per_formula_unit": 6.57, "magnetisation_T": 2.2, "site_moments_μB": {"Fe1": 3.05, "Fe2": 2.91, "Ni": 0.9}, "spin_polarisation_at_fermi_level_percent": -34, "list_of_orders": [{"order": "parallel spins", "energy_meV_per_magnetic_atom": 0}, {"order": "spins opposed in none of the Fe2–Fe2 pairs at 2.47 Å, none of the Fe1–Fe2 pairs at 2.52 Å, all of the Fe1–Fe1 pairs at 2.67 Å and all of the Fe1–Fe2 pairs at 3.82 Å", "energy_meV_per_magnetic_atom": 97}, {"order": "spins opposed in half of the Fe2–Fe2 pairs at 2.47 Å, none of the Fe1–Fe2 pairs at 2.52 Å, half of the Fe1–Fe1 pairs at 2.67 Å and none of the Fe1–Fe2 pairs at 3.82 Å", "energy_meV_per_magnetic_atom": 159}, {"order": "spins opposed in all of the Fe2–Fe2 pairs at 2.47 Å, none of the Fe1–Fe2 pairs at 2.52 Å, none of the Fe1–Fe1 pairs at 2.67 Å and all of the Fe1–Fe2 pairs at 3.82 Å", "energy_meV_per_magnetic_atom": 219}]}, "structure": {"cell": {"a": 3.228, "b": 11.513, "c": 3.736}, "sites": [["Fe", "4c", 0, 0.0829, 0.25], ["Fe", "4c", 0, 0.7511, 0.25], ["Ni", "4c", 0, 0.4214, 0.25]], "relaxed_in": "r²SCAN", "starting_structure": "a calculated one from the Alexandria database"}, "ground_state": {"method": "r²SCAN", "program": "dft", "energy_above_hull_meV_per_atom": 37}, "notes_on_the_results": {"notes": ["By their coarse meshes of k-points, the list's energies can be several meV off.", "The polarisation is averaged over about 0.1 eV, and is negative since it favours the minority spin.", "Learned potentials relaxed some other structures of this formula and put them higher, and DFT didn't calculate them, so one may still be lower.", "This is the lowest state found from 25 collinear starts. The list's distances and energies, per Fe or Ni atom, are from rougher runs with fewer k-points, on the structure relaxed from parallel spins. One opposed order ends in a cell of another shape, which differs from this one by a strain of up to 17%, and lies 50 meV per Fe or Ni atom above this state. That isn't a coupling of the spins. The list leaves out further states, from +160 up."]}}